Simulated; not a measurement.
{"formula": "PtCrTaO6", "space_group": "P4_2nm", "property": "altermagnetism and spin splitting", "method": {"name": "r²SCAN+U (U = 1 eV on Cr)", "program": "dft", "known_error": "Its classing of a given order agreed with a second analysis for all 137 antiferromagnets in our tests, so it is as sure as the calculated order and structure."}, "notes": ["These values belong to the calculated collinear order, which may well not be the real one, and another order would have others.", "In the calculated order, spins are opposed in half of the Cr–Cr pairs at 4.62 Å and in half at 5.64 Å. The real crystal's pattern can be another.", "The values leave out spin–orbit coupling.", "The remaining notes are on the crystal's structure and ground state.", "In our tests on oxides, the gap in r²SCAN with a U missed measured ones by 0.5 eV on average, and was about as often too wide as too narrow.", "r²SCAN+U can choose the wrong magnetic order, or give one to a crystal that really has none."], "structure": {"cell": {"a": 4.621, "c": 9.185}, "sites": [["Pt", "2a", 0, 0, 0], ["Cr", "2a", 0, 0, 0.3341], ["Ta", "2a", 0, 0, 0.6657], ["O", "4c", 0.1934, 0.1934, 0.1695], ["O", "4c", 0.1951, 0.1951, 0.5031], ["O", "4c", 0.1972, 0.1972, 0.8292]], "relaxed_in": "r²SCAN+U (U = 1 eV on Cr)", "starting_structure": "a calculated one from the Alexandria database"}, "values": {"is_altermagnet": false, "largest_spin_moment_within_a_sphere_μB": 2.4, "best_other_order_less_best_altermagnet_meV_per_magnetic_atom": -2.8}, "ground_state": {"method": "r²SCAN+U", "program": "dft", "energy_above_hull_meV_per_atom": 13, "magnetic_order": "antiferromagnetic"}, "notes_on_the_results": {"notes": ["It isn't an altermagnet, since a translation takes one spin's atoms to the other's, which makes the two spins' bands the same at every k-point. Of the orders that were searched, the best altermagnet lies 2.8 meV per Cr higher."]}}